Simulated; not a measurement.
{"material": "amorphous Si₅₀Al₂₁La₁₇Sr₁₂ oxide", "nominal_atomic_percent": {"Al": 7.81, "La": 6.32, "O": 62.83, "Si": 18.59, "Sr": 4.46}, "how_its_cells_were_made": "The learned potential PET-MAD-S 1.6 cooled 6 melts of about 100 atoms (starting temperature 3200 to 4000 K) at 71 to 87 K/ps, with its pressure corrected to DFT's, to 45% of their starting temperature, and then to 300 K in a few ps. VASP, in r²SCAN+rVV10 without spin, then relaxed each glass's atoms and volume at 0 K. Springs kept the hot anions from pairing. So fast a quench leaves more disorder than a real glass has, and the composition may really crystallise or unmix.", "cell": "Number 3 of 6. One cell's values scatter about the glass's.", "atoms_in_the_cell": {"Al": 7, "La": 7, "O": 61, "Si": 18, "Sr": 4}, "structure": {"method": "A learned potential's quench, last relaxed in r²SCAN+rVV10 by our DFT code.", "cubic_cell_side_angstrom": 11.045, "positions_angstrom": {"Al": [[8.43, 5.37, 10.49], [1.92, 1.31, 3.9], [3.85, 9.13, 0.96], [2.39, 9.38, 3.6], [10.58, 10.82, 4.37], [0.05, 6.93, 8.27], [3.22, 3.98, 10.08]], "La": [[3.25, 0.75, 9.23], [8.88, 2.2, 9.28], [6.31, 0.48, 0.56], [0.28, 10.38, 7.64], [5.73, 7.91, 9.6], [6.43, 4.01, 5.44], [0.88, 10.76, 0.69]], "O": [[4.85, 10.86, 6.33], [6.32, 7.56, 7.31], [10.17, 8.57, 8.62], [5.76, 1.12, 4.4], [9.64, 2.83, 2.39], [4.8, 8.15, 2.41], [2.43, 6.22, 2.4], [1.61, 8.05, 4.4], [9.15, 5.5, 2.3], [1.43, 3.38, 6.47], [5.52, 9.52, 0.33], [4.03, 8.3, 6.29], [6.52, 5.01, 2.96], [10.36, 9.28, 5.24], [10.21, 4.24, 5.52], [0.99, 0.31, 9.54], [8.01, 10.98, 5.14], [9.51, 4.12, 0.12], [4.95, 4.31, 10.14], [4.86, 1.79, 1.72], [0.82, 7.79, 6.83], [10.29, 0.84, 5.74], [0.92, 5.33, 8.12], [1.26, 10.72, 4.08], [8.91, 1.09, 0.47], [10.82, 2.89, 8.51], [7.97, 5.63, 5.45], [7.21, 5.96, 0.58], [7.43, 7.53, 2.64], [2.48, 5.41, 10.69], [1.26, 7.47, 9.61], [0.62, 2.39, 4.14], [6.2, 8.27, 4.8], [6.67, 10.03, 3.0], [4.96, 5.96, 5.54], [3.28, 1.59, 4.93], [2.52, 10.36, 7.28], [3.7, 6.63, 8.59], [3.59, 7.67, 10.96], [9.64, 6.34, 7.31], [1.52, 4.77, 4.36], [2.21, 1.29, 2.17], [10.38, 6.72, 4.85], [7.55, 4.37, 9.33], [2.47, 3.25, 8.71], [3.2, 10.65, 0.08], [10.28, 9.02, 0.22], [7.67, 1.27, 2.77], [3.87, 10.25, 3.97], [4.63, 9.72, 8.6], [9.56, 6.69, 10.2], [6.35, 2.07, 9.69], [2.22, 9.12, 1.87], [0.49, 4.55, 1.88], [8.05, 2.36, 6.44], [8.85, 0.17, 7.73], [7.89, 8.79, 9.78], [5.62, 3.67, 7.61], [10.06, 0.2, 2.74], [3.06, 3.71, 2.39], [2.99, 2.55, 0.03]], "Si": [[1.87, 4.8, 2.77], [5.43, 7.43, 5.98], [4.0, 9.71, 7.13], [9.4, 8.36, 10.07], [1.05, 3.72, 8.03], [9.13, 1.34, 2.05], [3.35, 2.28, 1.58], [6.18, 8.45, 3.17], [0.29, 7.94, 5.3], [8.74, 0.95, 6.3], [6.05, 3.62, 9.14], [9.51, 5.7, 5.83], [7.03, 0.28, 3.89], [2.73, 6.81, 9.84], [4.37, 0.42, 4.9], [9.96, 4.22, 1.67], [7.56, 5.96, 2.21], [0.6, 3.63, 5.13]], "Sr": [[8.31, 8.66, 6.88], [4.58, 5.72, 1.51], [2.71, 6.05, 6.41], [0.64, 7.09, 1.03]]}}, "density": {"method": "The volume that VASP's r²SCAN+rVV10 gave after the learned potential's quench.", "known_error": "It was 4% from the measured density (root mean square) in 45 oxide glasses and dense films.", "g_per_cm3": 3.69}, "thermal_conductivity": {"method": "Calculated by the harmonic theory of Allen and Feldman, in r²SCAN+rVV10 without spin, by our plane-wave PAW DFT code. That relaxed the cell's atoms again at its volume, to 0.003 eV/Å, and found its force constants by perturbation theory, at 500 eV and Γ. They were interpolated to 4×4×4 wavevectors, with the long-ranged forces of the Born charges. A mode's diffusivity sums its couplings to the others by the heat flux, and we gave that sum's delta function a Gaussian's standard deviation of 1.4 meV, which is four spacings of the lower half of the modes. The modes have Bose–Einstein statistics, and the structure is frozen at every temperature. Anharmonicity, the long free paths of sound waves, any electrons' heat and a film's interfaces are left out.", "known_error": "It usually reads low, and it failed its check on films. For about 55 bulk oxide glasses at room temperature, it gave a median 0.8 of the measured value, and 0.65 to 1.1 for eight in ten. About a quarter of those were measured as diffusivities, which we multiplied by our own heat capacities. For 19 oxide and nitride films the median was 0.8 too, but that range was 0.5 to 1.6, and it predicted the changes between one laboratory's films no better than assuming none. In–Zn and In–Ga–Zn oxides read 0.45 to 0.75, and no oxide of Hf or Zr could be checked. Other temperatures are nearly unchecked, and the cold values can be much lower still, as Si₃N₄'s was at 100 K.", "at_300_k_w_per_m_k": 0.681, "along_x_y_and_z_at_300_k_w_per_m_k": [0.725, 0.636, 0.681], "by_temperature_w_per_m_k": {"100 K": 0.359, "150 K": 0.483, "200 K": 0.57, "250 K": 0.634, "300 K": 0.681, "400 K": 0.745, "500 K": 0.785, "600 K": 0.81}}, "dielectric_response": {"method": "Perturbation theory in r²SCAN+rVV10 by our DFT code, on a shifted 2×2×2 mesh, with the ions' part from the harmonic modes at Γ. One soft mode can dominate that part in a cell.", "known_error": "These weren't themselves checked against measurements. In 356 oxide cells both constants were a median 2% above those of a method in VASP, whose static constant erred by about 25% against measured oxides. That one was 1.6 to 1.8 times too high for five of nine films with much La or Zr, and only 0.4 to 0.6 of the four highest measured constants, those of Nb₂O₅, SrTa₂O₆, LaLuO₃ and a bismuth borate.", "electronic_dielectric_constant": 2.82, "static_dielectric_constant": 9.12, "mean_born_charges_e": {"Al": 2.78, "La": 3.84, "O": -1.86, "Si": 3.17, "Sr": 2.47}}, "run_times": ["r²SCAN+rVV10 relaxation, perturbation theory with a field and Allen–Feldman sums in our DFT code (97 atoms): 446 s on 16 vCPUs (AMD EPYC)."]}